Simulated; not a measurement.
{"series": "Responses to fields and strains: Hf0.5Zr0.5O2 with n La on cation sites, n Al on cation sites and n anion vacancies, in a cell of 32 formula units, stress-free", "what_changes": "the number n", "about": "These values are gathered from the members' own records, and the series may have further members that aren't given here. A pair of members is compared in the methods that have both. The methods disagree on it if two put it in opposite orders, each by more than any stated margin, and it's otherwise too close to tell if one is within that margin. Signs are counted likewise. A percentage is null where the mean size is within the margin. Agreement between methods doesn't show that they're right.", "quantities": [{"quantity": "the polar phase's mean static permittivity", "methods_and_checks": ["DFT, for one domain at 0 K, from structures that the learned potential PET-MAD proposed. Each functional has its own relaxations. Against measurements, the static permittivity of stress-free cells in r²SCAN+rVV10 had errors of −31 to +145% (8 values) in HfO2 and its alloys and −11 to +27% (6 values) in ZrO2 and its alloys."], "members": [{"member": "n = 0 (Hf16Zr16O64)", "r²SCAN+rVV10": 22.9, "r²SCAN": 23.6, "PBEsol": 24.2, "LDA": 22.7, "HSE06": 22.7}, {"member": "n = 1 (Hf15Zr15LaAlO63)", "r²SCAN+rVV10": 23.2, "r²SCAN": 23.9, "PBEsol": 24.5, "LDA": 23.1, "HSE06": 23.1}, {"member": "n = 2 (Hf14Zr14La2Al2O62)", "note": "In every method the polar cell lies 32 to 36% of the way from the pure phase to the tetragonal phase, so its piezoelectric constants can be far from an undistorted one's.", "r²SCAN+rVV10": 29.2, "r²SCAN": 29.3, "PBEsol": 30.1, "LDA": 36.5, "HSE06": 27.8}], "agreement": {"margin": 0.3, "all methods": {"on_each_member's_sign": {"agree": 3, "disagree": 0}, "on_each_pair's_order": {"agree": 2, "disagree": 0, "too_close_to_tell": 1}}, "r²SCAN against r²SCAN+rVV10": {"on_each_member's_sign": {"agree": 3, "disagree": 0}, "on_each_pair's_order": {"agree": 2, "disagree": 0, "too_close_to_tell": 1}, "mean_difference": 0.5, "mean_absolute_difference_as_percent_of_the_mean_size": 2.0, "mean_absolute_difference_in_changes_between_members_as_percent_of_their_mean_size": 9.5}, "PBEsol against r²SCAN+rVV10": {"on_each_member's_sign": {"agree": 3, "disagree": 0}, "on_each_pair's_order": {"agree": 2, "disagree": 0, "too_close_to_tell": 1}, "mean_difference": 1.17, "mean_absolute_difference_as_percent_of_the_mean_size": 4.6, "mean_absolute_difference_in_changes_between_members_as_percent_of_their_mean_size": 6.3}, "LDA against r²SCAN+rVV10": {"on_each_member's_sign": {"agree": 3, "disagree": 0}, "on_each_pair's_order": {"agree": 2, "disagree": 0, "too_close_to_tell": 1}, "mean_difference": 2.33, "mean_absolute_difference_as_percent_of_the_mean_size": 10.1, "mean_absolute_difference_in_changes_between_members_as_percent_of_their_mean_size": 119.0}, "HSE06 against r²SCAN+rVV10": {"on_each_member's_sign": {"agree": 3, "disagree": 0}, "on_each_pair's_order": {"agree": 2, "disagree": 0, "too_close_to_tell": 1}, "mean_difference": -0.567, "mean_absolute_difference_as_percent_of_the_mean_size": 2.3, "mean_absolute_difference_in_changes_between_members_as_percent_of_their_mean_size": 20.6}}}, {"quantity": "the polar phase's e33, in C/m²", "methods_and_checks": ["DFT, for one domain at 0 K, from structures that the learned potential PET-MAD proposed. Each functional has its own relaxations. Signs are for an axis along the polarisation, as counted from the fluorite structure. This quantity wasn't checked against measurements in HfO2 or ZrO2."], "members": [{"member": "n = 0 (Hf16Zr16O64)", "r²SCAN": -1.37, "PBEsol": -1.44, "LDA": -1.61, "HSE06": -1.35}, {"member": "n = 1 (Hf15Zr15LaAlO63)", "r²SCAN+rVV10": -1.68, "r²SCAN": -1.45, "PBEsol": -1.56, "LDA": -1.86, "HSE06": -1.38}, {"member": "n = 2 (Hf14Zr14La2Al2O62)", "note": "In every method the polar cell lies 32 to 36% of the way from the pure phase to the tetragonal phase, so its piezoelectric constants can be far from an undistorted one's.", "r²SCAN": -1.48, "PBEsol": -1.55, "LDA": -1.88, "HSE06": -1.46}]}, {"quantity": "the polar phase's d33 with its plane clamped, in pm/V", "methods_and_checks": ["DFT, for one domain at 0 K, from structures that the learned potential PET-MAD proposed. Each functional has its own relaxations. Signs are for an axis along the polarisation, as counted from the fluorite structure. This quantity wasn't checked against measurements in HfO2 or ZrO2."], "members": [{"member": "n = 0 (Hf16Zr16O64)", "r²SCAN+rVV10": -3.88, "r²SCAN": -3.48, "PBEsol": -3.82, "LDA": -4.16, "HSE06": -3.32}, {"member": "n = 1 (Hf15Zr15LaAlO63)", "r²SCAN+rVV10": -4.85, "r²SCAN": -4.09, "PBEsol": -4.62, "LDA": -5.49, "HSE06": -3.74}, {"member": "n = 2 (Hf14Zr14La2Al2O62)", "note": "In every method the polar cell lies 32 to 36% of the way from the pure phase to the tetragonal phase, so its piezoelectric constants can be far from an undistorted one's.", "r²SCAN": -4.0, "PBEsol": -4.37, "LDA": -4.94, "HSE06": -3.91}]}, {"quantity": "the tetragonal phase's mean static permittivity", "methods_and_checks": ["DFT, for one domain at 0 K, from structures that the learned potential PET-MAD proposed. Each functional has its own relaxations. Against measurements, the static permittivity of stress-free cells in r²SCAN+rVV10 had errors of −31 to +145% (8 values) in HfO2 and its alloys and −11 to +27% (6 values) in ZrO2 and its alloys."], "members": [{"member": "n = 0 (Hf16Zr16O64)", "r²SCAN+rVV10": 60.2, "r²SCAN": 77.3, "PBEsol": 63.4, "LDA": 46.2, "HSE06": 62.9}, {"member": "n = 1 (Hf15Zr15LaAlO63)", "note": "In every method the tetragonal cell has distorted with the cell's own period, and only 42 to 69% of the Hf and Zr that could have eight bonds keep them. That can halve its permittivity. In r²SCAN+rVV10 the tetragonal cell would deform if it were wholly free, so its permittivity is only that of a held cell. The other methods weren't tested for that.", "PBEsol": 32.6, "LDA": 37.0, "HSE06": 31.6}, {"member": "n = 2 (Hf14Zr14La2Al2O62)", "note": "In every method the tetragonal cell has distorted with the cell's own period, and only 52 to 57% of the Hf and Zr that could have eight bonds keep them. That can halve its permittivity.", "r²SCAN+rVV10": 29.5, "r²SCAN": 30.4, "PBEsol": 32.3, "LDA": 28.4, "HSE06": 29.4}]}, {"quantity": "the monoclinic phase's mean static permittivity", "methods_and_checks": ["DFT, for one domain at 0 K, from structures that the learned potential PET-MAD proposed. Each functional has its own relaxations. Against measurements, the static permittivity of stress-free cells in r²SCAN+rVV10 had errors of −31 to +145% (8 values) in HfO2 and its alloys and −11 to +27% (6 values) in ZrO2 and its alloys."], "members": [{"member": "n = 0 (Hf16Zr16O64)", "r²SCAN+rVV10": 18.5, "r²SCAN": 18.8, "PBEsol": 19.4, "LDA": 18.5, "HSE06": 18.1}, {"member": "n = 1 (Hf15Zr15LaAlO63)", "r²SCAN+rVV10": 19.1, "r²SCAN": 19.6, "PBEsol": 20.0, "LDA": 18.9, "HSE06": 19.0}, {"member": "n = 2 (Hf14Zr14La2Al2O62)", "r²SCAN+rVV10": 20.2, "r²SCAN": 20.9, "PBEsol": 21.2, "LDA": 20.0, "HSE06": 19.7}], "agreement": {"margin": 0.2, "all methods": {"on_each_member's_sign": {"agree": 3, "disagree": 0}, "on_each_pair's_order": {"agree": 3, "disagree": 0}}, "r²SCAN against r²SCAN+rVV10": {"on_each_member's_sign": {"agree": 3, "disagree": 0}, "on_each_pair's_order": {"agree": 3, "disagree": 0}, "mean_difference": 0.5, "mean_absolute_difference_as_percent_of_the_mean_size": 2.6, "mean_absolute_difference_in_changes_between_members_as_percent_of_their_mean_size": 23.5}, "PBEsol against r²SCAN+rVV10": {"on_each_member's_sign": {"agree": 3, "disagree": 0}, "on_each_pair's_order": {"agree": 3, "disagree": 0}, "mean_difference": 0.933, "mean_absolute_difference_as_percent_of_the_mean_size": 4.8, "mean_absolute_difference_in_changes_between_members_as_percent_of_their_mean_size": 5.9}, "LDA against r²SCAN+rVV10": {"on_each_member's_sign": {"agree": 3, "disagree": 0}, "on_each_pair's_order": {"agree": 3, "disagree": 0}, "mean_difference": -0.133, "mean_absolute_difference_as_percent_of_the_mean_size": 0.7, "mean_absolute_difference_in_changes_between_members_as_percent_of_their_mean_size": 11.8}, "HSE06 against r²SCAN+rVV10": {"on_each_member's_sign": {"agree": 3, "disagree": 0}, "on_each_pair's_order": {"agree": 3, "disagree": 0}, "mean_difference": -0.333, "mean_absolute_difference_as_percent_of_the_mean_size": 1.7, "mean_absolute_difference_in_changes_between_members_as_percent_of_their_mean_size": 23.5}}}]}